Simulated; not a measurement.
{"formula": "Ba5RhBr5", "space_group": "C2/m", "property": "electric field gradients and quadrupole couplings", "method": {"name": "r²SCAN+rVV10", "program": "dft", "known_error": "In our tests on 74 crystals, none a known magnet or with a U, 83 quadrupole couplings lay typically 10% from the measured ones, but small ones can be far off, and in four salts with nearly degenerate d orbitals Fe's Mössbauer splittings were mostly 1.6 to 3 times too large."}, "notes": ["The gradients are for atoms at rest. Vzz is the tensor's principal value of largest size. A coupling is the size of eQVzz/h, for the isotope's tabulated quadrupole moment Q (Stone, IAEA, INDC(NDS)-0833, 2021). A site's number counts its element's sites in the structure's order.", "The gradients are those of the magnetic state, whose order, uneven filling of the orbitals or slight distortion can give a site a gradient or an asymmetry that the structure's symmetry forbids. Where it makes a site's atoms differ, the largest is given. An NQR line leaves out the hyperfine field of that order, which would split it.", "The remaining notes are on the crystal's structure and ground state.", "r²SCAN+rVV10 can choose the wrong magnetic order, or give one to a crystal that really has none."], "caution": "The crystal's structure or ground state is in some doubt; see the notes after the results.", "structure": {"cell": {"a": 15.11, "b": 6.576, "c": 9.315, "beta": 107.12}, "sites": [["Ba", "2a", 0, 0, 0], ["Ba", "4i", 0.3467, 0, 0.6862], ["Ba", "4i", 0.3639, 0, 0.1519], ["Rh", "2b", 0, 0.5, 0], ["Br", "2d", 0, 0.5, 0.5], ["Br", "4i", 0.1777, 0, 0.8461], ["Br", "4i", 0.1928, 0, 0.333]], "relaxed_in": "r²SCAN+rVV10", "starting_structure": "a calculated one from the Alexandria database"}, "values": {"sites": {"Ba1": {"Vzz_1e21_V_per_m2": -18.4, "asymmetry": 0.21, "isotope": "137Ba", "quadrupole_coupling_size_MHz": 105, "highest_NQR_line_MHz": 52.9}, "Ba2": {"Vzz_1e21_V_per_m2": -6.54, "asymmetry": 0.31, "isotope": "137Ba", "quadrupole_coupling_size_MHz": 37.3, "highest_NQR_line_MHz": 18.9}, "Ba3": {"Vzz_1e21_V_per_m2": 1.33, "asymmetry": 0.32, "isotope": "137Ba", "quadrupole_coupling_size_MHz": 7.61, "highest_NQR_line_MHz": 3.87}, "Rh": {"Vzz_1e21_V_per_m2": 18.2, "asymmetry": 0.2}, "Br1": {"Vzz_1e21_V_per_m2": -4.27, "asymmetry": 0.24, "Vzz_axis": "along b", "isotope": "79Br", "quadrupole_coupling_size_MHz": 31.9, "highest_NQR_line_MHz": 16.1}, "Br2": {"Vzz_1e21_V_per_m2": -1.91, "asymmetry": 0.78, "Vzz_axis": "at 71° to its shortest bond (to Ba)", "isotope": "79Br", "quadrupole_coupling_size_MHz": 14.3, "highest_NQR_line_MHz": 7.83}, "Br3": {"Vzz_1e21_V_per_m2": -1.86, "asymmetry": 0.74, "Vzz_axis": "towards a neighbouring Ba", "isotope": "79Br", "quadrupole_coupling_size_MHz": 13.9, "highest_NQR_line_MHz": 7.57}}}, "ground_state": {"method": "r²SCAN+rVV10", "program": "dft", "energy_above_hull_meV_per_atom": 44, "magnetic_order": "antiferromagnetic"}, "notes_on_the_results": {"notes": ["By Löwdin's projections, Br1's p orbital along the axis of Vzz holds 1.87 electrons, and the two across it 1.78 each on average; Br2's p orbital along the axis of Vzz holds 1.83 electrons, and the two across it 1.79 each on average; Br3's p orbital along the axis of Vzz holds 1.83 electrons, and the two across it 1.80 each on average. These counts move charge from anions to cations, so they compare only between sites with like neighbours, and to about 0.03 electron. In our tests an imbalance of under 0.2 electron followed the gradient poorly.", "The remaining notes are on the crystal's structure and ground state.", "In its magnetic order, a distortion strains the crystal by up to 0.2% and shifts atoms by up to 0.01 Å, which is averaged out in the structure that is given.", "In r²SCAN+rVV10, a gap as narrow as this crystal's is often half the real one, or less."]}, "run_times": {"this_property": ["r²SCAN+rVV10 single point with electric field gradients (22 atoms, 48 k-points, spin-polarised): 5.8 min on 16 vCPUs (Intel Xeon).", "r²SCAN+rVV10 single point (22 atoms, 48 k-points, spin-polarised): 3.2 min on 16 vCPUs (Intel Xeon).", "Together these used 2.4 vCPU-hours."]}}